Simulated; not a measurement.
{"formula": "C20H12ClO2PS", "space_group": "P-1", "property": "relaxed structure and formation energy", "method": {"name": "r²SCAN+rVV10", "program": "dft", "known_error": "On molecular and organic crystals with hydrogen in our tests, none with a Hubbard U, it put 14 formation energies 0.1 eV per atom below their measured enthalpies, and made volumes 5% too small, on average. Its competing phases and elements may have used any of our builds. Put on one zero, their energies agreed within 0.13 meV per atom in nine of ten, but about one magnetic run in fifty ended in another state."}, "notes": ["The hull is built from a list of measured and predicted phases of these elements, in the same method. Most of those were relaxed by a learned potential and then loosely by DFT, which in a few left the potential's cell as it was.", "The formation energy leaves out zero-point energy, which matters with so much hydrogen.", "The cohesive energy is relative to free atoms, and not to free molecules.", "An organic compound can lie far above the hull and still keep, since its bonds change only over high barriers.", "The groups are judged by their atoms' distances, and leave out bonds to metals.", "A label such as C1 counts that element's sites, in the structure's order.", "Our list of phases has no other structure of this formula, so none was compared.", "In a crystal of molecules, the gap in r²SCAN+rVV10 was typically 35 to 45% narrower than by G₀W₀ in our tests."], "structure": {"cell": {"a": 8.61, "b": 8.865, "c": 11.279, "alpha": 74.26, "beta": 88.2, "gamma": 75.42}, "sites": [["C", "2i", 0.0051, 0.1897, 0.344], ["C", "2i", 0.0245, 0.6967, 0.5906], ["C", "2i", 0.0738, 0.2838, 0.5127], ["C", "2i", 0.1353, 0.0506, 0.3787], ["C", "2i", 0.1583, 0.2488, 0.0226], ["C", "2i", 0.1711, 0.9269, 0.3166], ["C", "2i", 0.1944, 0.95, 0.0665], ["C", "2i", 0.1919, 0.3892, 0.9522], ["C", "2i", 0.2002, 0.1498, 0.5493], ["C", "2i", 0.2255, 0.0992, 0.9971], ["C", "2i", 0.234, 0.0305, 0.4843], ["C", "2i", 0.2648, 0.8089, 0.0345], ["C", "2i", 0.2917, 0.7878, 0.3624], ["C", "2i", 0.294, 0.3871, 0.8525], ["C", "2i", 0.3294, 0.0971, 0.8957], ["C", "2i", 0.3614, 0.8904, 0.5235], ["C", "2i", 0.3684, 0.8072, 0.9355], ["C", "2i", 0.3604, 0.2433, 0.825], ["C", "2i", 0.3898, 0.7697, 0.4653], ["C", "2i", 0.4, 0.9487, 0.8683], ["H", "2i", 0.048, 0.3729, 0.5649], ["H", "2i", 0.0737, 0.796, 0.7336], ["H", "2i", 0.0814, 0.2518, 0.1003], ["H", "2i", 0.1255, 0.5914, 0.6185], ["H", "2i", 0.1416, 0.502, 0.9753], ["H", "2i", 0.2754, 0.1325, 0.6296], ["H", "2i", 0.3222, 0.4978, 0.7988], ["H", "2i", 0.4241, 0.6924, 0.9168], ["H", "2i", 0.4361, 0.8773, 0.6029], ["H", "2i", 0.4399, 0.2395, 0.749], ["H", "2i", 0.4831, 0.9481, 0.7938], ["H", "2i", 0.485, 0.6601, 0.4977], ["P", "2i", 0.1912, 0.606, 0.2401], ["O", "2i", 0.2372, 0.6631, 0.0947], ["O", "2i", 0.3269, 0.6629, 0.3083], ["S", "2i", 0.0552, 0.9374, 0.1859], ["Cl", "2i", 0.3442, 0.3673, 0.2632]], "relaxed_in": "r²SCAN+rVV10", "before_relaxation": {"source": "a measured one from the Crystallography Open Database", "space_group": "P-1", "cell": {"a": 8.787, "b": 8.878, "c": 11.361, "alpha": 74.21, "beta": 88.42, "gamma": 75.96}, "sites": [["C", "2i", 0.0077, 0.1879, 0.3437], ["C", "2i", 0.021, 0.6999, 0.5908], ["C", "2i", 0.0752, 0.2802, 0.5124], ["C", "2i", 0.1353, 0.0496, 0.3778], ["C", "2i", 0.1601, 0.2453, 0.0212], ["C", "2i", 0.1702, 0.9274, 0.3143], ["C", "2i", 0.19, 0.9468, 0.0678], ["C", "2i", 0.1958, 0.3836, 0.9503], ["C", "2i", 0.1985, 0.1478, 0.548], ["C", "2i", 0.2248, 0.0942, 0.9979], ["C", "2i", 0.2317, 0.0295, 0.4826], ["C", "2i", 0.2565, 0.8057, 0.0375], ["C", "2i", 0.2899, 0.7917, 0.358], ["C", "2i", 0.2975, 0.3784, 0.8528], ["C", "2i", 0.3279, 0.0892, 0.8993], ["C", "2i", 0.3577, 0.8902, 0.5205], ["C", "2i", 0.3602, 0.8004, 0.9411], ["C", "2i", 0.3616, 0.2346, 0.828], ["C", "2i", 0.3863, 0.7728, 0.4606], ["C", "2i", 0.395, 0.9397, 0.8738], ["H", "2i", 0.0542, 0.3586, 0.5572], ["H", "2i", 0.0587, 0.7971, 0.7252], ["H", "2i", 0.0913, 0.2511, 0.0867], ["H", "2i", 0.1066, 0.6077, 0.6153], ["H", "2i", 0.1513, 0.4838, 0.9673], ["H", "2i", 0.2629, 0.1349, 0.6175], ["H", "2i", 0.3215, 0.4746, 0.8043], ["H", "2i", 0.4055, 0.701, 0.9232], ["H", "2i", 0.4235, 0.8785, 0.589], ["H", "2i", 0.4299, 0.2318, 0.7619], ["H", "2i", 0.4651, 0.9365, 0.8089], ["H", "2i", 0.4702, 0.6794, 0.4878], ["P", "2i", 0.1981, 0.5985, 0.2446], ["O", "2i", 0.2235, 0.6604, 0.0979], ["O", "2i", 0.3286, 0.6688, 0.3007], ["S", "2i", 0.0524, 0.94, 0.1856], ["Cl", "2i", 0.3514, 0.37, 0.264]]}}, "values": {"formation_energy_eV_per_atom": -0.098, "energy_above_hull_meV_per_atom": 210, "cohesive_energy_eV_per_atom": 5.39, "band_gap_eV": 2.77, "gap_is_direct": false, "least_direct_gap_eV": 2.78, "density_g_per_cm3": 1.59, "volume_Å3_per_atom": 10.83, "magnetic_order": "none", "covalent_groups_of_non_metals_per_formula_unit": {"C20H12ClO2PS": 1}, "dimensions_of_bonding": 0, "is_polar": false, "nearest_neighbours_Å": {"C–H": 1.08, "C–O": 1.36, "C–C": 1.37, "P–O": 1.65, "C–S": 1.77, "P–Cl": 2.14}, "neighbours": {"C1, C2, C3, C5, C8, C9, C14, C16, C17, C18, C19 and C20": "1 H at 1.08 to 1.09 Å and 2 C at 1.37 to 1.41 Å (C–C–C 119 to 121°)", "C4, C10, C11 and C15": "3 C at 1.41 to 1.43 Å", "C6 and C7": "2 C at 1.38 to 1.43 Å (120° apart) and 1 S at 1.77 Å", "C12 and C13": "1 O at 1.36 to 1.37 Å and 2 C at 1.38 to 1.41 Å", "H1, H2, H3, H4, H5, H6, H7, H8, H9, H10, H11 and H12": "1 C at 1.08 to 1.09 Å", "P": "2 O at 1.65 and 1.67 Å (101° apart) and 1 Cl at 2.14 Å", "O1 and O2": "1 C at 1.36 to 1.37 Å and 1 P at 1.65 to 1.67 Å (C–O–P 124 to 126°)", "S": "2 C at 1.77 Å (103° apart)", "Cl": "1 P at 2.14 Å"}, "lowest_mixture_of_other_formulas": [{"formula": "C", "share_of_atoms": 0.46}, {"formula": "C4H12PCl", "space_group": "P6_3mc", "share_of_atoms": 0.292, "formation_energy_eV_per_atom": -0.318, "structure_is_by_analogy": true}, {"formula": "H3PO4", "space_group": "P2_1/c", "share_of_atoms": 0.086, "formation_energy_eV_per_atom": -1.641, "structure_is_from": "the Materials Project"}, {"formula": "CH4", "space_group": "I-43m", "share_of_atoms": 0.081, "formation_energy_eV_per_atom": -0.258, "structure_is_from": "the Materials Project"}, {"formula": "(H3O)Cl", "space_group": "R3m", "share_of_atoms": 0.054, "formation_energy_eV_per_atom": -0.969, "structure_is_from": "the Materials Project"}, {"formula": "S", "share_of_atoms": 0.027}], "energy_above_that_mixture_meV_per_atom": 210}, "measured": ["Measured at 100 K: a = 8.787 Å, b = 8.878 Å, c = 11.361 Å, α = 74.21°, β = 88.42° and γ = 75.96° (Punji et al., Inorganic Chemistry, 2006; COD 4333100). The relaxed volume is 3.1% smaller. In the measured cell, the relaxed fractional coordinates put every atom but H within 0.14 Å of its measured place, and every H within 0.25 Å. A measured place of H is often rough, above all where it was found with X-rays, which hardly see H and put it too near the atom that it is bonded to."], "notes_on_the_results": {"notes": ["DFT reaches this structure both by itself and after a learned potential has taken the relaxation's first steps. No distortion of lower symmetry was looked for, except any that an order of spins or orbitals brings, so the crystal may be unstable against one.", "The strongest bonds, judged by their lengths, form separate C₂₀H₁₂PO₂SCl groups, and the shortest contact between those is H–H at 2.29 Å. Between atoms other than H it is C–O at 3.22 Å.", "The formation energy is relative to graphite, H₂ molecules, black P (measured enthalpies usually start from red P or else from white P, which lies higher), O₂ molecules, orthorhombic S₈ and Cl₂ molecules.", "No moments survive from a start with parallel spins.", "The band gap is indirect, from the zone-boundary point k = (0, 0.5, 0) to the zone-boundary point k = (0.5, 0, −0.5). The least direct gap lies at the zone-boundary point k = (0.5, 0, −0.5). Here k is in the reciprocal axes of the conventional cell."]}, "run_times": {"relaxation_and_ground_state": ["The learned potential PET-MAD, first guess at the structure, which DFT may not use (74 atoms): 70 s on 4 vCPUs (AMD EPYC).", "r²SCAN+rVV10 single point, 2 runs (74 atoms, 12 k-points, spin-polarised): 9 to 11 s each on 16 vCPUs (AMD EPYC).", "r²SCAN+rVV10 relaxation, 5 runs (74 atoms): from 15 s (12 k-points, 2 steps) to 42 s (60 k-points, 2 steps) on 16 vCPUs, summing to 2.4 min.", "r²SCAN+rVV10 single point with band energies, 3 runs (74 atoms, 12 k-points): from 21 s (bands at 15 k-points) to 55 s (bands at 95 k-points) on 16 vCPUs (Intel Xeon), summing to 2.0 min.", "Together these used 80 vCPU-minutes."]}}